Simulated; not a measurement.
{"material": "amorphous SiO₂/largely crystalline HfO₂ with an oxide layer of 75% Pm and 25% Ce", "family": "dipole layers between amorphous silica and largely crystalline hafnia", "design": {"dopant": "Ce", "codopant": "Pm", "share": 75}, "added_cations_1e14_per_cm2": {"Ce": 1.81, "Pm": 5.44}, "method": "Learned potentials made this structure. NEP89 quenched the two films, and PET-MAD relaxed them, and then, with every mass set to 25 u, melted the middle of the stack at 5000 K, held it at 3200 K for 4.5 ps, cooled it to 1400 K in 9 ps and then to 100 K, and relaxed it. r²SCAN in our DFT code at 500 eV (PAW, Γ point, dipole correction) then relaxed it for up to 12 steps, towards 0.12 eV/Å. Atoms tagged 0 stayed where the potentials put them, and those tagged 2 moved as one body. The undoped stacks' and crystalline oxides' values were calculated beforehand in our DFT code, with the same PAW files. A threshold shift is the vacuum step of a blank, which is the same stack with a layer of HfO₂, less this stack's. The learned potential is poor for open 4f shells, so it melted La in place of Pm, and only the DFT relaxation tells the two apart. There Pm is trivalent, with its 4f electrons held in the core, so their levels are left out of the gap.", "check_against_measurements": "This method missed its check: for six elements, differences between mean shifts were 0.32 V off, where 0.25 was allowed and predicting no change gives 0.44. That supports a large change's direction, and not its size. The other quantities are unchecked. No measured shift was compared for Ce. No measured shift was compared for Pm.", "limits": "There is no silicon channel, gate metal or fixed charge, and the layer was put at the interface by hand. The potentials have no explicit long-range electrostatics. PET-MAD's energies favour large dipoles more than r²SCAN's do, so it probably exaggerates differences between layers. The slab's free faces can set its gap. The melt's height is fixed by an assumed volume for each oxide, which the added thickness mostly repeats.", "note": "This is one small glass. Its step scatters from glass to glass by 0.6 to 1.2 V, depending on the layer, so only the mean of many is a prediction. A state's shares are as our DFT code divides it among the atoms, and another division would give other shares.", "caution": "Some of these results are doubtful; see the notes after them.", "zero_of_the_shifts": "The blank only adds HfO₂ to HfO₂, which should shift nothing, yet its vacuum step lies 0.26 ± 0.05 V from that of the stack with no layer, for an unknown cause. So the zero of these shifts is unsure by about that much, and those from the blank were mostly more negative than the measured ones.", "threshold_shift_of_all_cells_V": {"mean": -0.546, "standard_error": 0.064, "cells": 127, "mean_from_the_stack_with_no_layer": -0.279}, "r2SCAN": {"vacuum_step_hafnia_less_silica_eV": -1.811, "slab_gap_eV": 1.435, "highest_filled_state_shares": {"O": 0.94, "Si": 0.04, "Hf": 0.01, "Ce": 0.0, "Pm": 0.01}, "lowest_empty_state_shares": {"O": 0.03, "Si": 0.0, "Hf": 0.0, "Ce": 0.97, "Pm": 0.0}, "threshold_shift_V": 0.72, "largest_force_left_eV_per_angstrom": 0.201, "dopants": {"Ce": {"effective_coordination_number": 5.41, "oxygen_bond_angstrom": 2.285, "share_of_its_oxygens_on_Si": 0.33, "share_of_its_oxygens_on_Hf": 0.58}, "Pm": {"effective_coordination_number": 5.36, "oxygen_bond_angstrom": 2.365, "share_of_its_oxygens_on_Si": 0.43, "share_of_its_oxygens_on_Hf": 0.57}}, "Si_O_Si_bridges": 41, "oxygens_on_one_Si": 14, "O_O_bonds": 0}, "structure_from_the_learned_potentials": {"cell_angstrom": [10.5, 10.5, 29.0], "elements": "O O O Si O O Si Si O O O O O O Si O O Si Si O O O Si O O Si Si Si Si O O O Si Si O O O O O O O O O Si O Si O O O O O O Si Si Si O Si O Si O Si O O Si O Si Si O O O O O O O Hf Hf O O O Hf O O O Hf O Hf Hf O O O O Hf O Hf O O Hf O Hf O Hf O O Hf O Hf O O O O O O Hf O O O O Hf Hf Hf O O O O O Hf O Hf O O O Hf Hf Hf O O Hf O Hf O O O O O O Ce O Pm O O O O O O O O Pm O O Pm Ce Pm Pm O Pm", "tags": "010101000100110001111001111100000010100001110011001100111000000011110011212111122111122221111111211112222122122221112211222111121211211221221121111111111111111111111", "positions_angstrom": [[1.491, 1.993, 8.677], [3.902, 2.325, 10.109], [9.067, 2.102, 5.171], [5.826, 1.108, 13.732], [9.126, 8.83, 7.329], [5.155, 5.371, 14.71], [10.117, 4.784, 8.053], [3.852, 3.66, 6.34], [1.049, 8.034, 7.396], [5.24, 8.696, 9.81], [8.272, 7.332, 5.329], [5.706, 0.946, 7.898], [7.499, 2.3, 9.376], [0.316, 10.149, 8.867], [5.2, 6.271, 6.955], [8.322, 10.027, 5.134], [3.523, 3.583, 7.9], [0.705, 0.966, 9.729], [4.527, 2.862, 11.52], [1.995, 4.079, 10.113], [9.331, 8.932, 12.035], [2.605, 4.09, 5.428], [10.39, 8.672, 8.332], [3.311, 1.345, 18.386], [9.254, 6.262, 11.791], [8.808, 3.004, 10.081], [6.633, 8.997, 10.536], [1.94, 4.259, 11.709], [1.323, 4.971, 5.802], [8.034, 4.657, 5.525], [4.728, 7.453, 5.949], [4.507, 6.543, 8.402], [7.152, 0.854, 8.649], [3.943, 8.838, 6.245], [2.949, 7.635, 10.222], [4.949, 4.838, 6.25], [9.635, 4.369, 9.549], [9.481, 3.463, 7.349], [6.614, 1.457, 5.452], [8.233, 0.871, 7.43], [0.058, 4.29, 5.063], [7.362, 10.126, 9.626], [5.52, 4.073, 11.5], [4.039, 7.95, 9.063], [1.112, 4.947, 7.431], [1.286, 8.006, 5.783], [9.883, 1.789, 10.254], [1.571, 0.679, 11.043], [4.82, 10.1, 5.818], [6.773, 6.34, 7.216], [8.312, 3.486, 11.532], [10.08, 7.785, 9.658], [9.26, 3.594, 5.732], [5.319, 1.043, 6.308], [2.73, 2.957, 9.153], [2.396, 5.782, 12.075], [1.72, 7.902, 14.251], [9.29, 6.03, 7.414], [9.034, 8.709, 5.704], [0.013, 8.662, 5.055], [8.076, 6.075, 6.332], [2.578, 8.879, 5.395], [1.52, 6.485, 5.306], [8.101, 0.973, 5.808], [7.562, 7.653, 10.521], [3.101, 7.225, 11.786], [9.178, 7.641, 11.02], [2.19, 8.29, 12.677], [3.565, 8.89, 7.824], [4.25, 2.17, 5.912], [6.512, 9.509, 12.036], [8.511, 9.806, 15.409], [6.894, 5.416, 23.239], [7.205, 7.628, 13.869], [4.182, 5.654, 23.338], [4.226, 10.334, 19.161], [3.151, 3.304, 12.383], [3.239, 3.603, 16.606], [7.862, 1.63, 17.788], [4.299, 1.751, 23.378], [8.206, 0.302, 23.38], [5.236, 6.283, 18.815], [5.7, 3.191, 17.302], [9.575, 8.766, 19.323], [7.467, 8.937, 18.665], [6.964, 7.344, 22.552], [1.4, 3.61, 21.769], [5.261, 7.366, 23.771], [10.48, 3.534, 23.358], [7.935, 4.223, 14.367], [2.739, 6.704, 20.505], [1.545, 3.826, 17.705], [2.946, 6.988, 14.82], [4.151, 1.771, 16.546], [8.303, 1.378, 21.002], [0.818, 4.695, 16.008], [9.557, 9.124, 23.174], [3.379, 8.767, 18.324], [6.427, 2.403, 18.983], [0.355, 8.009, 17.599], [7.439, 10.209, 17.097], [8.023, 8.102, 23.945], [8.31, 6.226, 21.407], [9.173, 5.153, 22.932], [5.69, 2.0, 21.945], [3.863, 5.158, 19.688], [2.713, 2.16, 22.296], [4.893, 5.441, 21.524], [0.288, 7.249, 14.435], [2.328, 5.066, 22.775], [2.977, 0.043, 23.538], [8.482, 9.057, 21.463], [6.384, 3.922, 21.79], [7.315, 5.655, 16.668], [3.41, 9.939, 21.056], [5.098, 3.561, 19.996], [10.256, 6.813, 23.418], [4.172, 8.98, 23.008], [6.398, 4.197, 15.628], [6.682, 7.135, 17.897], [4.63, 3.701, 23.853], [5.49, 0.061, 23.498], [8.018, 3.341, 22.837], [6.18, 8.356, 16.426], [0.238, 7.206, 20.072], [9.174, 5.364, 19.749], [7.67, 3.901, 20.007], [9.384, 1.845, 22.715], [10.165, 4.234, 18.491], [0.205, 0.396, 23.325], [0.746, 1.968, 17.263], [8.017, 9.434, 13.421], [6.826, 0.161, 21.872], [1.949, 7.497, 18.73], [2.512, 5.738, 18.065], [2.876, 7.394, 23.234], [1.686, 0.264, 21.805], [0.465, 10.113, 19.98], [1.292, 6.871, 22.026], [5.797, 8.815, 21.605], [0.39, 1.922, 21.255], [10.482, 5.04, 21.328], [0.834, 8.84, 22.141], [5.473, 0.37, 17.345], [2.153, 3.835, 19.835], [5.158, 7.861, 14.497], [9.482, 10.209, 17.827], [9.834, 1.664, 19.136], [0.767, 3.883, 12.714], [5.977, 0.611, 19.885], [4.599, 7.216, 12.379], [5.54, 2.292, 14.858], [4.955, 1.522, 12.384], [5.179, 10.204, 14.259], [1.88, 9.346, 14.944], [0.192, 0.893, 14.133], [2.458, 0.45, 13.1], [7.437, 0.995, 13.503], [8.641, 6.799, 18.531], [2.747, 4.662, 14.641], [0.477, 0.14, 16.052], [7.143, 5.514, 12.263], [9.701, 6.29, 16.147], [2.78, 1.301, 15.229], [9.388, 2.688, 13.369]]}, "structure_after_r2SCAN": {"cell_angstrom": [10.5, 10.5, 29.0], "elements": "O O O Si O O Si Si O O O O O O Si O O Si Si O O O Si O O Si Si Si Si O O O Si Si O O O O O O O O O Si O Si O O O O O O Si Si Si O Si O Si O Si O O Si O Si Si O O O O O O O Hf Hf O O O Hf O O O Hf O Hf Hf O O O O Hf O Hf O O Hf O Hf O Hf O O Hf O Hf O O O O O O Hf O O O O Hf Hf Hf O O O O O Hf O Hf O O O Hf Hf Hf O O Hf O Hf O O O O O O Ce O Pm O O O O O O O O Pm O O Pm Ce Pm Pm O Pm", "tags": "010101000100110001111001111100000010100001110011001100111000000011110011212111122111122221111111211112222122122221112211222111121211211221221121111111111111111111111", "positions_angstrom": [[1.491, 1.993, 8.677], [3.906, 2.359, 10.111], [9.067, 2.102, 5.171], [5.989, 1.164, 13.611], [9.126, 8.83, 7.329], [5.156, 5.354, 14.592], [10.117, 4.784, 8.053], [3.852, 3.66, 6.34], [1.049, 8.034, 7.396], [5.227, 8.664, 9.776], [8.272, 7.332, 5.329], [5.706, 0.946, 7.898], [7.507, 2.283, 9.403], [0.324, 10.137, 8.884], [5.2, 6.271, 6.955], [8.322, 10.027, 5.134], [3.523, 3.583, 7.9], [0.723, 0.961, 9.728], [4.604, 2.926, 11.473], [1.986, 4.111, 10.081], [9.278, 8.961, 11.944], [2.605, 4.09, 5.428], [10.39, 8.672, 8.332], [3.169, 1.386, 18.055], [9.321, 6.285, 11.8], [8.834, 2.986, 10.077], [6.635, 8.937, 10.456], [1.953, 4.313, 11.67], [1.323, 4.971, 5.802], [8.034, 4.657, 5.525], [4.728, 7.453, 5.949], [4.507, 6.543, 8.402], [7.152, 0.854, 8.649], [3.943, 8.838, 6.245], [2.886, 7.658, 10.18], [4.949, 4.838, 6.25], [9.641, 4.36, 9.545], [9.481, 3.463, 7.349], [6.614, 1.457, 5.452], [8.233, 0.871, 7.43], [0.058, 4.29, 5.063], [7.369, 10.083, 9.577], [5.684, 4.058, 11.389], [4.012, 7.939, 9.047], [1.112, 4.947, 7.431], [1.286, 8.006, 5.783], [9.893, 1.768, 10.252], [1.604, 0.714, 11.034], [4.82, 10.1, 5.818], [6.773, 6.34, 7.216], [8.401, 3.492, 11.543], [10.088, 7.756, 9.634], [9.26, 3.594, 5.732], [5.319, 1.043, 6.308], [2.726, 2.963, 9.149], [2.206, 5.884, 12.06], [1.818, 8.114, 14.262], [9.29, 6.03, 7.414], [9.034, 8.709, 5.704], [0.013, 8.662, 5.055], [8.076, 6.075, 6.332], [2.578, 8.879, 5.395], [1.52, 6.485, 5.306], [8.101, 0.973, 5.808], [7.564, 7.585, 10.474], [3.018, 7.265, 11.746], [9.181, 7.629, 10.982], [2.265, 8.427, 12.664], [3.565, 8.89, 7.824], [4.25, 2.17, 5.912], [6.454, 9.448, 11.952], [8.464, 9.813, 15.299], [6.758, 5.475, 22.973], [7.189, 7.571, 13.738], [4.046, 5.712, 23.073], [4.085, 10.394, 18.864], [3.29, 3.542, 12.313], [3.201, 3.74, 16.618], [7.746, 1.633, 17.599], [4.163, 1.81, 23.112], [8.07, 0.361, 23.115], [5.11, 6.239, 18.459], [5.69, 3.258, 17.13], [9.359, 8.816, 19.26], [7.257, 8.923, 18.526], [6.828, 7.403, 22.287], [1.264, 3.668, 21.504], [5.125, 7.425, 23.506], [10.344, 3.593, 23.092], [8.018, 4.285, 14.202], [2.624, 6.759, 20.259], [1.386, 3.761, 17.481], [2.878, 6.996, 14.749], [4.187, 1.964, 16.351], [8.144, 1.452, 20.705], [0.725, 4.713, 15.787], [9.421, 9.183, 22.908], [3.277, 8.789, 18.088], [6.385, 2.444, 18.842], [0.297, 8.131, 17.274], [7.254, 10.201, 16.94], [7.887, 8.161, 23.68], [8.173, 6.285, 21.142], [9.036, 5.212, 22.667], [5.554, 2.059, 21.68], [3.722, 5.188, 19.405], [2.577, 2.219, 22.031], [4.757, 5.5, 21.258], [0.266, 7.834, 14.531], [2.192, 5.125, 22.51], [2.841, 0.102, 23.272], [8.346, 9.116, 21.198], [6.248, 3.981, 21.525], [7.413, 5.713, 16.466], [3.266, 10.016, 20.779], [4.975, 3.604, 19.743], [10.12, 6.872, 23.153], [4.036, 9.039, 22.742], [6.477, 4.239, 15.47], [6.622, 7.123, 17.687], [4.494, 3.76, 23.587], [5.354, 0.12, 23.233], [7.881, 3.4, 22.571], [6.138, 8.344, 16.236], [0.109, 7.276, 19.832], [9.08, 5.396, 19.494], [7.543, 3.995, 19.784], [9.248, 1.904, 22.45], [10.019, 4.118, 18.343], [0.069, 0.455, 23.06], [0.6, 1.856, 17.018], [7.95, 9.458, 13.299], [6.69, 0.22, 21.607], [1.814, 7.562, 18.508], [2.244, 5.791, 17.862], [2.74, 7.453, 22.968], [1.55, 0.323, 21.539], [0.316, 10.188, 19.739], [1.156, 6.93, 21.761], [5.661, 8.874, 21.339], [0.231, 1.992, 20.973], [10.359, 5.113, 21.07], [0.698, 8.899, 21.876], [5.329, 0.386, 17.114], [2.037, 3.858, 19.587], [5.153, 7.827, 14.301], [9.26, 10.182, 17.719], [9.722, 1.648, 18.877], [0.857, 3.766, 12.702], [5.834, 0.644, 19.644], [4.539, 7.146, 12.281], [5.834, 2.301, 14.783], [4.985, 1.575, 12.362], [5.572, 10.206, 14.217], [2.172, 9.572, 14.918], [0.211, 0.85, 14.11], [2.366, 0.626, 13.103], [7.588, 1.055, 13.24], [8.636, 6.888, 18.284], [2.77, 4.593, 14.554], [0.217, -0.183, 15.955], [7.258, 5.459, 12.208], [9.736, 6.396, 15.968], [3.093, 2.002, 14.715], [9.43, 2.708, 13.339]]}, "notes_on_the_results": {"known_limit": "Where our DFT code holds a lanthanide's 4f shell in the core, it uses pslibrary's PAW files with an added f projector. That projector was set by agreement with VASP, so a repeat in VASP isn't wholly independent. "}, "run_times": ["melt and quench of 2 cells with the learned potential PET-MAD, 64 runs (165 atoms): 2,588 to 6,067 s each on 4 vCPUs (AMD EPYC, Intel Xeon).", "r²SCAN relaxation in our DFT code, 128 runs (165 atoms): 529 to 2,604 s each on 16 vCPUs (AMD EPYC, Intel Xeon).", "HSE06 single point in our DFT code, 4 runs (165 atoms): 817 to 1,322 s each on 16 vCPUs (AMD EPYC, Intel Xeon)."]}